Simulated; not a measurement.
{"formula": "CaSbO3", "space_group": "R3", "property": "Mössbauer parameters", "of": {"nucleus": "121Sb"}, "method": {"name": "r²SCAN", "program": "dft", "known_error": "In our tests its isomer shifts missed 16 measured ones by 0.5 mm/s on average, and its quadrupole couplings missed 83 measured ones of various elements, three of them Sb's, by 10% in the median."}, "notes": ["The parameters are for atoms at rest. Velocities are for the γ ray of 37.13 keV. The coupling is eQVzz, for the ground level's tabulated quadrupole moment Q of −543 mb (Stone, IAEA, INDC(NDS)-0833, 2021). A site's number counts its element's sites in the structure's order.", "The isomer shift is against InSb, from the density at the nucleus by a straight line that is fitted to the measured shifts of 16 sites. In our tests that line put InSb itself at +0.47 mm/s, and not at zero. How well it ranks similar crystals hasn't been tested.", "Spin–orbit coupling is left out, which can move the gradients at and beside Sb. In our tests it moved some heavy elements' by next to nothing, and Bi's in Bi₂Se₃ by over half.", "The remaining notes are on the crystal's structure and ground state.", "The gap in r²SCAN is typically 20 to 30% too narrow, by our tests."], "structure": {"cell": {"a": 5.702, "c": 14.846}, "sites": [["Ca", "3a", 0, 0, 0], ["Ca", "3a", 0, 0, 0.2727], ["Sb", "3a", 0, 0, 0.4851], ["Sb", "3a", 0, 0, 0.784], ["O", "9b", 0.0703, 0.7327, 0.5519], ["O", "9b", 0.0801, 0.3774, 0.069]], "relaxed_in": "r²SCAN", "starting_structure": "a calculated one from the Open Quantum Materials Database"}, "values": {"sites": {"Sb1": {"isomer_shift_mm_per_s": 7.8, "quadrupole_coupling_mm_per_s": -1.1, "Vzz_1e21_V_per_m2": 2.51, "asymmetry": 0, "Vzz_axis": "along c"}, "Sb2": {"isomer_shift_mm_per_s": -9.71, "quadrupole_coupling_mm_per_s": 2.01, "Vzz_1e21_V_per_m2": -4.58, "asymmetry": 0, "Vzz_axis": "along c"}}, "mean_isomer_shift_mm_per_s": -0.96}, "ground_state": {"method": "r²SCAN", "program": "dft", "energy_above_hull_meV_per_atom": 136, "magnetic_order": "none"}, "notes_on_the_results": {"notes": ["By Löwdin's projections, Sb1's valence shell holds 1.00 s and 1.79 p electrons, of which the p orbital along the axis of Vzz holds 0.59 electrons, and the two across it 0.60 each on average; Sb2's valence shell holds 1.83 s and 1.71 p electrons, of which the p orbital along the axis of Vzz holds 0.60 electrons, and the two across it 0.55 each on average. These counts move charge from anions to cations, so they compare only between sites with like neighbours, and to about 0.03 electron. In our tests an imbalance of under 0.2 electron followed the gradient poorly. In a few test crystals an s electron was worth about −19 mm/s of shift, and a p electron +1."]}, "run_times": {"this_property": ["r²SCAN single point with electric field gradients (10 atoms, 320 k-points): 12 s on 4 vCPUs (AMD EPYC).", "r²SCAN single point (10 atoms, 320 k-points): 17 s on 4 vCPUs (AMD EPYC).", "Together these used 1.9 vCPU-minutes."]}}